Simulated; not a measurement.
{"material": "amorphous Y₂O₃ on monolayer MoTe₂", "family": "amorphous insulators on monolayer channels", "design": {"channel": "MoTe2", "host": "Y", "guest": null, "share": 0.2, "nitrogen": 0}, "what": "one periodic stack of amorphous Y₂O₃ and monolayer MoTe₂, with two interfaces", "formula": "Mo12Y54H8O85Te24", "method": "A stack is periodic, with one perfect trigonal prismatic sheet of 12 formula units between the two faces of a film of the insulator. The film was melted and quenched alone by the learned potential PET-MAD, with every mass set to 25 u, and four hydrogens on each face, which extra anions balance (two H₂O in an oxide). Restraints kept it within 21 Å, the anions apart, and each hydrogen on an anion near its face. That potential, with D3's dispersion, laid the sheet on the film and set the stack's height. Then r²SCAN+rVV10 relaxed its atoms for up to about eight steps at Γ, and r²SCAN at one other k-point lined up the sheet and the film's middle by the potentials at their atoms. The insulator's edges are medians over 6 cells of the glass alone, which PET-MAD quenched and r²SCAN relaxed. They are from PBE0 with 1/ε∞ of exact exchange, in one snapshot of PET-MAD's zero-point and 300 K vibrations. The sheet is cut from the 2H crystal, as r²SCAN+rVV10 relaxes that. Its edges are the free sheet's in HSE06, each moved as spin–orbit coupling moves r²SCAN's. The code is our DFT code, but for the crystal, the spin–orbit shifts and the glass's ε∞, which are VASP's.", "check_against_measurements": {"summary": "This method failed its check, against 20 barriers for holes by photoemission on MoS₂ and WS₂ of one or more layers. A change of insulator was 1.31 eV off (root mean square), where 0.5 was allowed and predicting no change gives 1.28. The values were 1.0 eV off, and the worst, one each of TiO₂ and ZnO, 2.5 eV. Three changes of channel on silica were 0.95 eV off, against 0.57. Six conduction edges by internal photoemission were from 0.4 eV too low to 1.4 eV too high. These figures are from before hydrogen was tethered to the anions in the melt. The channel's gap, which the barrier for electrons subtracts, is unchecked, as are the density, the permittivity and the bonds.", "properties": {}}, "caveats": ["The barriers rest on the dipoles of the film's faces, which the potential and the assumed amount of hydrogen set, and the standard errors leave that out. The potential feels no long-range field, and nothing keeps a film unpolarised. So a stack's barriers are for the film's middle, between faces whose own can differ by 2 eV. An insulator that is grown on a sheet may meet it quite differently, and its screening of the sheet's gap isn't included.", "A stack has a gap if r²SCAN gives it over 0.3 eV at its one k-point. The others are averaged in, and the mean is unsound if they are the majority.", "By our own rule, a cell is partly crystallised if its cations' strongest Bragg peak is over half a perfect crystal's. Glassy ones have 0.15 to 0.4 of it, and some lie between.", "The hybrid's gaps of these glasses can miss those of real films by about 2 eV either way. Silica's is 9.9 eV against a measured 8.9 (Afanas'ev and Stesmans, 2000).", "The quick quench leaves defects in some films, such as molecules of water, or silicon with under four anions."], "this_stack": {"electron_barrier_ev": 2.735, "hole_barrier_ev": 1.355, "r2scan_gap_at_one_k_point_ev": 1.483}, "mean_of_all_stacks": {"electron_barrier_ev": 2.704, "hole_barrier_ev": 1.387, "percent_with_a_gap": 100.0}, "partly_crystallised": false, "strongest_bragg_peak_of_the_cations": 0.357, "closest_pair_across_without_hydrogen": {"atoms": "Te–O", "angstrom": 3.02}, "hydrogens_on_no_anion": 0, "oxygens_with_two_or_more_hydrogens": 0, "quench_ps": 14.1, "structure_from_learned_potential": {"lattice_angstrom": [[12.271, 0.0, 0.0], [-6.135, 10.627, 0.0], [0.0, 0.0, 24.816]], "sites_fractional": [["Mo", 0.175, 0.6461, 0.0746], ["Te", 0.845, 0.3143, 0.0037], ["Te", 0.8414, 0.3118, 0.1481], ["Mo", 0.3427, 0.9797, 0.0736], ["Te", 0.0078, 0.6461, 0.0023], ["Te", 0.0108, 0.6471, 0.1476], ["Mo", 0.1798, 0.1476, 0.0775], ["Te", 0.8407, 0.8121, 0.0033], ["Te", 0.84, 0.8124, 0.1456], ["Mo", 0.3434, 0.482, 0.0758], ["Te", 0.0134, 0.1463, 0.0069], ["Te", 0.0089, 0.1455, 0.1487], ["Mo", 0.5094, 0.8131, 0.0737], ["Te", 0.1755, 0.4788, 0.0028], ["Te", 0.1766, 0.4818, 0.1482], ["Mo", 0.5081, 0.311, 0.077], ["Te", 0.1759, 0.9813, 0.003], ["Te", 0.1788, 0.9798, 0.1476], ["Mo", 0.6726, 0.6453, 0.075], ["Te", 0.3438, 0.3139, 0.0046], ["Te", 0.3444, 0.3163, 0.1494], ["Mo", 0.8404, 0.9798, 0.0754], ["Te", 0.5089, 0.6457, 0.0016], ["Te", 0.5098, 0.6489, 0.1476], ["Mo", 0.6752, 0.1467, 0.0745], ["Te", 0.3411, 0.8119, 0.0013], ["Te", 0.3432, 0.8137, 0.1462], ["Mo", 0.8446, 0.4799, 0.0763], ["Te", 0.5093, 0.1478, 0.0013], ["Te", 0.5076, 0.1431, 0.1467], ["Mo", 0.0097, 0.8133, 0.0753], ["Te", 0.6757, 0.4775, 0.0062], ["Te", 0.6764, 0.48, 0.1486], ["Mo", 0.0103, 0.3142, 0.0767], ["Te", 0.6768, 0.9807, 0.0016], ["Te", 0.6735, 0.9799, 0.1466], ["O", 0.3663, 0.3794, 0.5142], ["O", 0.7454, 0.8148, 0.5059], ["O", 0.6928, 0.7765, 0.3504], ["O", 0.382, 0.3328, 0.8599], ["O", 0.9401, 0.9419, 0.4346], ["O", 0.1926, 0.9953, 0.7859], ["O", 0.4492, 0.7515, 0.3452], ["O", 0.9194, 0.0532, 0.5498], ["Y", 0.1925, 0.8701, 0.8466], ["O", 0.9225, 0.561, 0.6028], ["O", 0.4876, 0.007, 0.341], ["Y", 0.2478, 0.4094, 0.8154], ["O", 0.5094, 0.0335, 0.6165], ["O", 0.4558, 0.6875, 0.5438], ["Y", 0.9211, 0.7113, 0.6661], ["O", 0.1023, 0.4442, 0.8422], ["Y", 0.4173, 0.0751, 0.2759], ["O", 0.6414, 0.5493, 0.5426], ["Y", 0.0984, 0.5859, 0.7801], ["Y", 0.1544, 0.0522, 0.6162], ["O", 0.2418, 0.2553, 0.7616], ["Y", 0.9638, 0.9061, 0.5234], ["Y", 0.8798, 0.2312, 0.7359], ["Y", 0.5439, 0.0555, 0.8132], ["O", 0.7031, 0.2267, 0.7056], ["O", 0.9221, 0.7667, 0.3515], ["Y", 0.3702, 0.1839, 0.795], ["O", 0.6708, 0.6046, 0.8982], ["O", 0.2812, 0.4484, 0.3417], ["O", 0.1954, 0.6415, 0.5526], ["O", 0.6188, 0.2382, 0.2611], ["O", 0.265, 0.5, 0.7407], ["Y", 0.7157, 0.373, 0.769], ["Y", 0.8086, 0.3096, 0.2921], ["Y", 0.2579, 0.3451, 0.6784], ["Y", 0.6229, 0.1447, 0.541], ["Y", 0.7838, 0.7478, 0.4217], ["O", 0.3223, 0.7604, 0.659], ["Y", 0.88, 0.5059, 0.3951], ["O", 0.973, 0.3824, 0.3815], ["O", 0.8174, 0.2548, 0.5734], ["Y", 0.179, 0.5281, 0.3843], ["O", 0.3937, 0.5932, 0.8547], ["Y", 0.7954, 0.3716, 0.638], ["Y", 0.5368, 0.46, 0.4563], ["O", 0.2661, 0.7773, 0.7924], ["O", 0.3072, 0.718, 0.4384], ["O", 0.4864, 0.411, 0.3731], ["O", 0.7773, 0.8265, 0.8251], ["Y", 0.0447, 0.7021, 0.3], ["O", 0.3974, 0.2289, 0.2938], ["O", 0.5674, 0.6699, 0.7432], ["O", 0.7959, 0.4566, 0.8691], ["O", 0.6469, 0.948, 0.4159], ["O", 0.9766, 0.2879, 0.2718], ["Y", 0.4102, 0.6474, 0.6843], ["O", 0.5849, 0.8213, 0.6499], ["O", 0.2436, 0.163, 0.4226], ["Y", 0.6066, 0.0043, 0.6848], ["Y", 0.7906, 0.7512, 0.2838], ["O", 0.0213, 0.6761, 0.8269], ["Y", 0.9646, 0.1979, 0.3556], ["Y", 0.8356, 0.5714, 0.5245], ["Y", 0.9013, 0.3504, 0.8639], ["O", 0.0845, 0.658, 0.3846], ["O", 0.7558, 0.1781, 0.823], ["Y", 0.6058, 0.4093, 0.8813], ["Y", 0.2695, 0.5099, 0.5389], ["Y", 0.5047, 0.7787, 0.459], ["Y", 0.7953, 0.0209, 0.4796], ["O", 0.6421, 0.9489, 0.7724], ["O", 0.8063, 0.0631, 0.6776], ["O", 0.7021, 0.3288, 0.3662], ["O", 0.7316, 0.6998, 0.6546], ["O", 0.2198, 0.9095, 0.4218], ["Y", 0.264, 0.8624, 0.7153], ["O", 0.3338, 0.2385, 0.6285], ["Y", 0.4591, 0.1634, 0.6647], ["O", 0.95, 0.1154, 0.7803], ["O", 0.7613, 0.1863, 0.4707], ["Y", 0.9602, 0.3378, 0.4868], ["O", 0.7737, 0.5039, 0.6982], ["Y", 0.8018, 0.0189, 0.8341], ["O", 0.5459, 0.63, 0.4321], ["O", 0.7673, 0.1331, 0.3373], ["Y", 0.1124, 0.5723, 0.633], ["Y", 0.8553, 0.6766, 0.8512], ["Y", 0.4831, 0.389, 0.5837], ["O", 0.2219, 0.9091, 0.3063], ["O", 0.1755, 0.4336, 0.4593], ["O", 0.5645, 0.251, 0.8251], ["O", 0.249, 0.4997, 0.6303], ["O", 0.1662, 0.073, 0.5281], ["O", 0.3807, 0.0256, 0.8573], ["Y", 0.1546, 0.2295, 0.4861], ["O", 0.2025, 0.6531, 0.3006], ["O", 0.7422, 0.5483, 0.4392], ["O", 0.8692, 0.5155, 0.3004], ["O", 0.7664, 0.9176, 0.2632], ["O", 0.0144, 0.8499, 0.8902], ["O", 0.9102, 0.1758, 0.8957], ["Y", 0.0875, 0.9626, 0.3774], ["Y", 0.6339, 0.9195, 0.3303], ["O", 0.9766, 0.1825, 0.4439], ["O", 0.9715, 0.3632, 0.6661], ["O", 0.6184, 0.5693, 0.2827], ["O", 0.2553, 0.0117, 0.6734], ["Y", 0.5937, 0.6635, 0.8308], ["Y", 0.3103, 0.8293, 0.3631], ["Y", 0.3997, 0.8392, 0.5749], ["O", 0.4654, 0.5034, 0.6482], ["O", 0.9091, 0.4059, 0.7773], ["Y", 0.0706, 0.0533, 0.7443], ["O", 0.5985, 0.2969, 0.5985], ["O", 0.9758, 0.7977, 0.2425], ["Y", 0.9438, 0.1897, 0.6104], ["O", 0.9452, 0.5063, 0.4798], ["O", 0.5036, 0.3108, 0.7264], ["O", 0.459, 0.0343, 0.7343], ["O", 0.9297, 0.8646, 0.7202], ["Y", 0.6087, 0.5264, 0.7092], ["O", 0.0805, 0.6775, 0.7006], ["O", 0.2903, 0.9003, 0.5287], ["O", 0.9667, 0.7442, 0.4892], ["O", 0.086, 0.1191, 0.3335], ["O", 0.0875, 0.3187, 0.5511], ["Y", 0.2842, 0.2712, 0.3474], ["O", 0.9992, 0.8558, 0.6031], ["O", 0.661, 0.528, 0.7992], ["Y", 0.4928, 0.5953, 0.3442], ["O", 0.0857, 0.1593, 0.6641], ["O", 0.5182, 0.1696, 0.4717], ["Y", 0.633, 0.1457, 0.4041], ["Y", 0.1465, 0.7307, 0.4804], ["Y", 0.3137, 0.0583, 0.4787], ["O", 0.5801, 0.9464, 0.522], ["Y", 0.6369, 0.7225, 0.5795], ["Y", 0.5962, 0.3864, 0.3073], ["Y", 0.7435, 0.8499, 0.7133], ["H", 0.2595, 0.6523, 0.2743], ["H", 0.0426, 0.884, 0.2408], ["H", 0.0555, 0.3449, 0.2551], ["H", 0.8166, 0.9865, 0.2394], ["H", 0.3457, 0.3036, 0.8953], ["H", 0.9853, 0.1876, 0.913], ["H", 0.3535, 0.6435, 0.8554], ["H", 0.0025, 0.9141, 0.9064]]}, "structure_after_r2scan": {"lattice_angstrom": [[12.271, 0.0, 0.0], [-6.135, 10.627, 0.0], [0.0, 0.0, 24.816]], "sites_fractional": [["Mo", 0.158, 0.6117, 0.0757], ["Te", 0.8285, 0.2819, 0.0051], ["Te", 0.8263, 0.2782, 0.1495], ["Mo", 0.3289, 0.9444, 0.0746], ["Te", 0.9915, 0.6123, 0.0033], ["Te", 0.9954, 0.6145, 0.15], ["Mo", 0.1614, 0.1121, 0.0782], ["Te", 0.8239, 0.7774, 0.0042], ["Te", 0.823, 0.7763, 0.1474], ["Mo", 0.328, 0.4478, 0.0769], ["Te", 0.996, 0.1102, 0.0062], ["Te", 0.993, 0.1109, 0.1504], ["Mo", 0.4916, 0.7759, 0.0746], ["Te", 0.159, 0.4436, 0.0041], ["Te", 0.16, 0.4466, 0.1488], ["Mo", 0.4914, 0.2753, 0.0786], ["Te", 0.1609, 0.9462, 0.0046], ["Te", 0.1637, 0.9445, 0.148], ["Mo", 0.6549, 0.6109, 0.0763], ["Te", 0.3269, 0.2784, 0.0059], ["Te", 0.3264, 0.2804, 0.1507], ["Mo", 0.8259, 0.9456, 0.0769], ["Te", 0.4922, 0.6101, 0.0019], ["Te", 0.4922, 0.6137, 0.1499], ["Mo", 0.6591, 0.1136, 0.0762], ["Te", 0.3248, 0.776, 0.0019], ["Te", 0.3269, 0.7774, 0.1476], ["Mo", 0.8288, 0.4473, 0.0781], ["Te", 0.4942, 0.1139, 0.0028], ["Te", 0.491, 0.1073, 0.1486], ["Mo", 0.9928, 0.7779, 0.0766], ["Te", 0.6583, 0.4428, 0.0078], ["Te", 0.6589, 0.4458, 0.1502], ["Mo", 0.9933, 0.2773, 0.0773], ["Te", 0.6607, 0.9467, 0.0034], ["Te", 0.6562, 0.944, 0.1477], ["O", 0.3673, 0.388, 0.5139], ["O", 0.7496, 0.8256, 0.5072], ["O", 0.6979, 0.7839, 0.3502], ["O", 0.3864, 0.3418, 0.859], ["O", 0.9427, 0.9534, 0.4354], ["O", 0.1938, 0.0046, 0.7888], ["O", 0.4556, 0.7637, 0.3374], ["O", 0.9368, 0.0721, 0.5464], ["Y", 0.1941, 0.8749, 0.8463], ["O", 0.9252, 0.569, 0.6019], ["O", 0.4949, 0.0187, 0.3424], ["Y", 0.2518, 0.4175, 0.8146], ["O", 0.5093, 0.0403, 0.6163], ["O", 0.4591, 0.6964, 0.5442], ["Y", 0.9237, 0.7183, 0.6658], ["O", 0.1034, 0.448, 0.8401], ["Y", 0.4254, 0.0865, 0.2777], ["O", 0.6435, 0.558, 0.5418], ["Y", 0.0988, 0.5903, 0.7783], ["Y", 0.1592, 0.0621, 0.616], ["O", 0.245, 0.2633, 0.7607], ["Y", 0.9674, 0.9135, 0.5242], ["Y", 0.8809, 0.2361, 0.7349], ["Y", 0.5461, 0.0612, 0.8125], ["O", 0.7041, 0.2326, 0.7046], ["O", 0.9281, 0.7749, 0.3536], ["Y", 0.3723, 0.1908, 0.7931], ["O", 0.6727, 0.6079, 0.8988], ["O", 0.2837, 0.4577, 0.3413], ["O", 0.1995, 0.6518, 0.5515], ["O", 0.625, 0.2494, 0.2604], ["O", 0.2685, 0.5074, 0.74], ["Y", 0.7163, 0.3783, 0.7675], ["Y", 0.8155, 0.3218, 0.2934], ["Y", 0.2615, 0.3538, 0.6774], ["Y", 0.626, 0.1517, 0.541], ["Y", 0.7874, 0.7568, 0.4226], ["O", 0.3256, 0.7693, 0.6586], ["Y", 0.8829, 0.518, 0.3949], ["O", 0.9744, 0.3927, 0.3785], ["O", 0.8204, 0.2625, 0.5732], ["Y", 0.1807, 0.5366, 0.3839], ["O", 0.3971, 0.6048, 0.8524], ["Y", 0.7986, 0.3797, 0.6374], ["Y", 0.5379, 0.4713, 0.4561], ["O", 0.2663, 0.7828, 0.7907], ["O", 0.3151, 0.7282, 0.4365], ["O", 0.4903, 0.4234, 0.3726], ["O", 0.7773, 0.8325, 0.8255], ["Y", 0.0512, 0.7124, 0.3009], ["O", 0.4032, 0.2385, 0.2958], ["O", 0.5706, 0.6766, 0.7431], ["O", 0.7981, 0.4601, 0.8708], ["O", 0.6525, 0.955, 0.4155], ["O", 0.9832, 0.301, 0.2703], ["Y", 0.4127, 0.6549, 0.6837], ["O", 0.5882, 0.828, 0.6501], ["O", 0.2451, 0.171, 0.423], ["Y", 0.6083, 0.0101, 0.6838], ["Y", 0.7989, 0.7588, 0.2853], ["O", 0.0236, 0.6786, 0.8275], ["Y", 0.971, 0.21, 0.3544], ["Y", 0.8379, 0.5793, 0.524], ["Y", 0.9035, 0.3558, 0.8625], ["O", 0.0891, 0.6674, 0.3849], ["O", 0.7583, 0.1829, 0.8225], ["Y", 0.6078, 0.4139, 0.8799], ["Y", 0.2726, 0.5188, 0.5375], ["Y", 0.511, 0.7899, 0.4612], ["Y", 0.8032, 0.0311, 0.4781], ["O", 0.6468, 0.9574, 0.7706], ["O", 0.8085, 0.0707, 0.6757], ["O", 0.7071, 0.3384, 0.3661], ["O", 0.7355, 0.7073, 0.6545], ["O", 0.224, 0.9188, 0.4202], ["Y", 0.2656, 0.8697, 0.7144], ["O", 0.3378, 0.2462, 0.6276], ["Y", 0.463, 0.1721, 0.6646], ["O", 0.9498, 0.1176, 0.7781], ["O", 0.7655, 0.1934, 0.4707], ["Y", 0.9633, 0.3473, 0.4865], ["O", 0.7769, 0.5111, 0.6977], ["Y", 0.805, 0.0255, 0.8335], ["O", 0.5498, 0.642, 0.4313], ["O", 0.7734, 0.1429, 0.3366], ["Y", 0.1154, 0.5802, 0.6316], ["Y", 0.8573, 0.6786, 0.8513], ["Y", 0.486, 0.396, 0.5825], ["O", 0.2325, 0.9167, 0.3034], ["O", 0.1762, 0.4431, 0.4586], ["O", 0.565, 0.2552, 0.8243], ["O", 0.2534, 0.5093, 0.6296], ["O", 0.1709, 0.0779, 0.5276], ["O", 0.3838, 0.0248, 0.8587], ["Y", 0.1523, 0.233, 0.4881], ["O", 0.2055, 0.6593, 0.3005], ["O", 0.7434, 0.5572, 0.439], ["O", 0.8718, 0.5284, 0.2999], ["O", 0.7808, 0.9291, 0.2642], ["O", 0.0143, 0.8513, 0.8909], ["O", 0.9129, 0.181, 0.8965], ["Y", 0.0903, 0.9746, 0.3795], ["Y", 0.6434, 0.9295, 0.3298], ["O", 0.9816, 0.1946, 0.4421], ["O", 0.9745, 0.3707, 0.6658], ["O", 0.6233, 0.579, 0.282], ["O", 0.2539, 0.0254, 0.6785], ["Y", 0.5965, 0.6678, 0.8305], ["Y", 0.3188, 0.8384, 0.3616], ["Y", 0.4013, 0.8466, 0.5743], ["O", 0.4701, 0.5123, 0.647], ["O", 0.9092, 0.4105, 0.7767], ["Y", 0.0757, 0.0598, 0.7427], ["O", 0.6025, 0.3051, 0.5981], ["O", 0.9887, 0.819, 0.2445], ["Y", 0.9479, 0.2, 0.6098], ["O", 0.9472, 0.5151, 0.4789], ["O", 0.5075, 0.32, 0.7258], ["O", 0.4602, 0.0418, 0.734], ["O", 0.9323, 0.8704, 0.7208], ["Y", 0.6125, 0.535, 0.7084], ["O", 0.0827, 0.684, 0.6997], ["O", 0.2945, 0.9092, 0.5272], ["O", 0.9681, 0.7524, 0.4879], ["O", 0.0915, 0.1292, 0.3334], ["O", 0.0906, 0.3316, 0.5509], ["Y", 0.2891, 0.2819, 0.3481], ["O", 0.0045, 0.8652, 0.6036], ["O", 0.6652, 0.5339, 0.7992], ["Y", 0.4976, 0.6064, 0.3424], ["O", 0.0893, 0.1688, 0.6631], ["O", 0.5231, 0.1773, 0.4716], ["Y", 0.6382, 0.1544, 0.4043], ["Y", 0.1508, 0.7406, 0.4787], ["Y", 0.3182, 0.0674, 0.4776], ["O", 0.5825, 0.9547, 0.5221], ["Y", 0.6386, 0.728, 0.5803], ["Y", 0.6018, 0.3974, 0.308], ["Y", 0.747, 0.8582, 0.7135], ["H", 0.2697, 0.6625, 0.2771], ["H", 0.061, 0.9012, 0.2512], ["H", 0.0661, 0.3661, 0.2599], ["H", 0.8413, 0.0025, 0.2447], ["H", 0.3491, 0.3126, 0.8943], ["H", 0.9915, 0.1958, 0.9114], ["H", 0.3607, 0.6582, 0.8477], ["H", 0.0017, 0.918, 0.9038]]}, "definitions": "The barrier for holes is the channel's valence edge less the insulator's, and that for electrons is the insulator's conduction edge less the channel's. By our own rule, the glass's valence edge passes over one filled level for every 20 anions, which in oxides usually puts it 0.2 to 0.7 eV under the highest, and with nitrogen can put it further. Its conduction edge passes over up to as many empty levels that are spread over fewer than ten atoms.", "run_times": ["r²SCAN and HSE06 on the channel in our DFT code, 2 runs (3 to 12 atoms): 17 to 235 s each on 16 vCPUs (AMD EPYC, Intel Xeon).", "melt, quench and vibrations of the glass with PET-MAD, 6 runs (100 atoms): 794 to 1,457 s each on 4 vCPUs (AMD EPYC, Intel Xeon).", "r²SCAN relaxation of the glass in our DFT code, 6 runs (100 atoms): 71 to 793 s each on 16 vCPUs (AMD EPYC, Intel Xeon).", "levels of the glass in our DFT code, once with HSE06 and twice with dielectric-dependent PBE0, 6 runs (100 atoms): 268 to 374 s each on 16 vCPUs (AMD EPYC, Intel Xeon).", "melt and quench of the film with PET-MAD, 16 runs (147 atoms): 976 to 3,776 s each on 4 vCPUs (AMD EPYC, Intel Xeon).", "relaxation of the sheet on the film with PET-MAD and D3, 16 runs (183 atoms): 474 to 769 s each on 4 vCPUs (AMD EPYC).", "r²SCAN+rVV10 relaxation of the stack in our DFT code, 15 runs (183 atoms): 103 to 216 s each on 16 vCPUs (AMD EPYC, Intel Xeon).", "r²SCAN+rVV10 relaxation of the stack in our DFT code, with no result as it stopped with an error, 2 runs: 3,392 to 3,500 s each on 16 vCPUs (AMD EPYC)."]}